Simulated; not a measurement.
{"material": "amorphous Sn₃₇In₃₁Si₂₃Hf₉ oxide", "nominal_atomic_percent": {"Hf": 3.16, "In": 10.9, "O": 64.85, "Si": 8.08, "Sn": 13.01}, "how_its_cells_were_made": "The learned potential PET-MAD-S 1.6 cooled 6 melts of about 100 atoms (starting temperature 3300 to 4100 K) at 74 to 91 K/ps, with its pressure corrected to DFT's, to 45% of their starting temperature, and then to 300 K in a few ps. VASP, in r²SCAN+rVV10 without spin, then relaxed each glass's atoms and volume at 0 K. Springs kept the hot anions from pairing. So fast a quench leaves more disorder than a real glass has, and the composition may really crystallise or unmix.", "cell": "Number 5 of 6. One cell's values scatter about the glass's.", "atoms_in_the_cell": {"Hf": 4, "In": 10, "O": 65, "Si": 8, "Sn": 13}, "structure": {"method": "A learned potential's quench, last relaxed in r²SCAN+rVV10 by our DFT code.", "cubic_cell_side_angstrom": 10.747, "positions_angstrom": {"Hf": [[0.07, 2.29, 0.89], [0.94, 9.77, 1.63], [1.64, 0.65, 6.98], [8.23, 10.07, 1.64]], "In": [[5.72, 0.26, 9.32], [8.99, 7.19, 9.63], [7.91, 2.15, 3.69], [0.31, 4.85, 3.71], [9.29, 0.3, 9.31], [8.16, 5.05, 5.59], [3.19, 5.12, 5.05], [3.3, 6.6, 2.1], [7.3, 8.89, 7.07], [2.4, 8.38, 5.02]], "O": [[2.28, 8.26, 1.05], [5.77, 9.1, 8.44], [5.18, 1.12, 7.39], [0.82, 9.45, 6.09], [7.14, 3.75, 7.13], [4.49, 7.55, 6.48], [4.13, 4.91, 3.13], [8.73, 1.64, 5.88], [5.02, 5.0, 5.88], [9.74, 2.26, 9.7], [0.8, 0.9, 2.44], [3.03, 3.69, 9.67], [4.99, 7.91, 2.09], [6.23, 2.69, 1.76], [9.75, 4.08, 6.52], [7.07, 3.34, 10.1], [2.94, 9.62, 9.51], [4.41, 1.59, 10.44], [1.97, 6.56, 6.17], [7.33, 0.81, 0.19], [7.57, 0.47, 8.16], [1.69, 1.69, 10.7], [10.51, 5.87, 1.93], [6.26, 10.61, 2.54], [8.96, 8.87, 8.41], [9.9, 8.68, 1.93], [7.0, 6.67, 9.62], [8.87, 5.21, 8.78], [0.3, 2.28, 7.25], [2.85, 1.22, 5.35], [0.14, 10.37, 8.13], [0.38, 1.22, 5.15], [10.02, 0.04, 0.56], [6.12, 1.62, 4.94], [4.29, 7.63, 10.31], [7.36, 6.09, 1.77], [1.71, 3.72, 4.86], [9.2, 9.23, 6.02], [1.01, 9.32, 3.59], [7.06, 6.6, 6.71], [8.75, 2.55, 1.55], [3.24, 9.82, 6.78], [7.22, 4.15, 3.92], [5.08, 9.85, 0.29], [7.76, 8.6, 3.13], [6.27, 9.73, 5.5], [3.99, 9.58, 4.16], [2.72, 1.46, 8.34], [5.92, 6.94, 4.41], [0.08, 4.22, 10.64], [8.9, 0.28, 3.36], [2.17, 5.64, 0.6], [4.99, 5.31, 8.52], [0.07, 6.93, 10.36], [9.8, 3.19, 4.27], [1.06, 5.0, 8.15], [2.12, 6.61, 3.76], [5.06, 5.49, 0.73], [2.96, 10.43, 1.31], [0.12, 7.52, 7.67], [9.47, 6.2, 4.36], [1.06, 3.41, 2.3], [7.75, 8.58, 0.37], [2.61, 6.9, 8.63], [3.82, 1.94, 2.9]], "Si": [[10.13, 2.57, 5.81], [5.58, 6.49, 5.94], [3.49, 9.16, 0.24], [0.54, 5.66, 0.48], [1.36, 6.46, 7.65], [7.42, 2.42, 0.6], [10.35, 9.03, 7.28], [2.95, 2.12, 9.8]], "Sn": [[6.87, 4.84, 8.8], [10.26, 10.24, 4.57], [8.94, 7.04, 2.64], [3.64, 5.51, 9.89], [5.94, 4.65, 2.47], [4.67, 0.76, 1.61], [6.94, 1.83, 6.77], [4.61, 0.26, 5.59], [10.31, 3.81, 8.55], [3.89, 8.47, 8.18], [5.84, 8.83, 3.7], [1.99, 2.08, 3.62], [6.12, 7.37, 0.51]]}}, "density": {"method": "The volume that VASP's r²SCAN+rVV10 gave after the learned potential's quench.", "known_error": "It was 4% from the measured density (root mean square) in 45 oxide glasses and dense films.", "g_per_cm3": 6.25}, "thermal_conductivity": {"method": "Calculated by the harmonic theory of Allen and Feldman, in r²SCAN+rVV10 without spin, by our plane-wave PAW DFT code. That relaxed the cell's atoms again at its volume, to 0.003 eV/Å, and found its force constants by perturbation theory, at 500 eV and Γ. They were interpolated to 4×4×4 wavevectors, with the long-ranged forces of the Born charges. A mode's diffusivity sums its couplings to the others by the heat flux, and we gave that sum's delta function a Gaussian's standard deviation of 1.2 meV, which is four spacings of the lower half of the modes. The modes have Bose–Einstein statistics, and the structure is frozen at every temperature. Anharmonicity, the long free paths of sound waves, any electrons' heat and a film's interfaces are left out.", "known_error": "It usually reads low, and it failed its check on films. For about 55 bulk oxide glasses at room temperature, it gave a median 0.8 of the measured value, and 0.65 to 1.1 for eight in ten. About a quarter of those were measured as diffusivities, which we multiplied by our own heat capacities. For 19 oxide and nitride films the median was 0.8 too, but that range was 0.5 to 1.6, and it predicted the changes between one laboratory's films no better than assuming none. In–Zn and In–Ga–Zn oxides read 0.45 to 0.75, and no oxide of Hf or Zr could be checked. Other temperatures are nearly unchecked, and the cold values can be much lower still, as Si₃N₄'s was at 100 K.", "at_300_k_w_per_m_k": 0.729, "along_x_y_and_z_at_300_k_w_per_m_k": [0.752, 0.707, 0.728], "by_temperature_w_per_m_k": {"100 K": 0.404, "150 K": 0.533, "200 K": 0.622, "250 K": 0.685, "300 K": 0.729, "400 K": 0.784, "500 K": 0.815, "600 K": 0.834}}, "dielectric_response": {"method": "Perturbation theory in r²SCAN+rVV10 by our DFT code, on a shifted 2×2×2 mesh, with the ions' part from the harmonic modes at Γ. One soft mode can dominate that part in a cell.", "known_error": "These weren't themselves checked against measurements. In 356 oxide cells both constants were a median 2% above those of a method in VASP, whose static constant erred by about 25% against measured oxides. That one was 1.6 to 1.8 times too high for five of nine films with much La or Zr, and only 0.4 to 0.6 of the four highest measured constants, those of Nb₂O₅, SrTa₂O₆, LaLuO₃ and a bismuth borate.", "electronic_dielectric_constant": 3.89, "static_dielectric_constant": 13.4, "mean_born_charges_e": {"Hf": 4.89, "In": 3.35, "O": -2.06, "Si": 3.48, "Sn": 4.06}}, "run_times": ["r²SCAN+rVV10 relaxation, perturbation theory with a field and Allen–Feldman sums in our DFT code (100 atoms): 718 s on 16 vCPUs (AMD EPYC)."]}